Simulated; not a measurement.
{"formula": "Ag2CuInF6", "space_group": "P2_1/c", "property": "relaxed structure and formation energy", "method": {"name": "r²SCAN", "program": "dft", "known_error": "On oxides and halides in our tests, it missed measured formation enthalpies by 0.07 eV per atom and volumes by 1% on average. Its competing phases and elements may have used any of our builds. Put on one zero, their energies agreed within 0.13 meV per atom in nine of ten, but about one magnetic run in fifty ended in another state."}, "notes": ["DFT took every step of the relaxation. No distortion of lower symmetry was looked for, except any that an order of spins or orbitals brings, so the crystal may be unstable against one.", "The hull is built from a list of measured and predicted phases of these elements, in the same method. Most of those were relaxed by a learned potential and then loosely by DFT, which in a few left the potential's cell as it was.", "In our tests the cohesive energies of 22 transition metals missed by 0.4 eV per atom on average, and a compound carries its elements' errors in proportion.", "The states at the Fermi level are averaged over about 0.1 eV.", "A label such as F1 counts that element's sites, in the structure's order.", "The formation energy is relative to fcc Ag, fcc Cu, tetragonal In and F₂ molecules.", "Our list of phases has no other structure of this formula, so none was compared.", "Without a U, r²SCAN can turn an insulating oxide or halide with moments into a metal.", "r²SCAN can give a metal moments that are too large, or that the real one lacks, and can choose the wrong order."], "caution": "Some of these results are doubtful; see the notes after them.", "values": {"formation_energy_eV_per_atom": -1.8, "energy_above_hull_meV_per_atom": 126, "cohesive_energy_eV_per_atom": 3.53, "band_gap_eV": 0.0, "states_at_fermi_level_per_eV_per_atom": 0.27, "unenhanced_sommerfeld_coefficient_mJ_per_K2_per_mol_of_atoms": 0.63, "density_g_per_cm3": 6.13, "volume_Å3_per_atom": 13.76, "magnetic_order": "ferromagnetic", "kind_of_order_is_decided_in_this_method": false, "net_moment_μB_per_formula_unit": 0.2, "dimensions_of_bonding": 3, "is_polar": false, "nearest_neighbours_Å": {"Cu–F": 2.01, "In–F": 2.09, "Ag–F": 2.44}, "neighbours": {"Ag": "8 F at 2.44 to 2.84 Å", "Cu": "6 F (2 at 2.01, 2 at 2.25 and 2 at 2.26 Å) [CuF₆ octahedron, uneven bonds, angles 85 to 95°]", "In": "6 F (2 at 2.09, 2 at 2.10 and 2 at 2.12 Å) [InF₆ octahedron]", "F1": "1 In at 2.10 Å, 1 Cu at 2.25 Å and 3 Ag (1 at 2.44, 1 at 2.70 and 1 at 2.77 Å)", "F2": "1 In at 2.09 Å, 1 Cu at 2.26 Å and 3 Ag (1 at 2.44, 1 at 2.72 and 1 at 2.84 Å)", "F3": "1 Cu at 2.01 Å, 1 In at 2.12 Å (Cu–F–In 144°) and 2 Ag at 2.47 and 2.59 Å"}, "shortest_distances_of_other_pairs_Å": {"Ag–Cu": 3.3, "Ag–In": 3.31, "Cu–In": 3.93, "Ag–Ag": 3.98}, "lowest_mixture_of_other_formulas": [{"formula": "InF3", "space_group": "R-3c", "share_of_atoms": 0.4, "formation_energy_eV_per_atom": -2.804, "structure_is_from": "the Materials Project"}, {"formula": "Ag2F", "space_group": "P-3m1", "share_of_atoms": 0.3, "formation_energy_eV_per_atom": -0.847, "structure_is_from": "the Materials Project"}, {"formula": "CuF2", "space_group": "P2_1/c", "share_of_atoms": 0.3, "formation_energy_eV_per_atom": -1.833, "structure_is_from": "the Materials Project"}], "energy_above_that_mixture_meV_per_atom": 126, "lower_form_from_a_second_start": {"space_group": "P2_1/c", "cell": {"a": 5.66, "b": 6.743, "c": 8.638, "beta": 122.98}, "sites": [["Ag", "4e", 0.2093, 0.0807, 0.7748], ["Cu", "2a", 0, 0, 0], ["In", "2d", 0.5, 0, 0.5], ["F", "4e", 0.1469, 0.1467, 0.4559], ["F", "4e", 0.2928, 0.7319, 0.4436], ["F", "4e", 0.3545, 0.0422, 0.2184]]}}, "structure": {"cell": {"a": 5.822, "b": 6.014, "c": 9.68, "beta": 125.7}, "sites": [["Ag", "4e", 0.2294, 0.0584, 0.7487], ["Cu", "2a", 0, 0, 0], ["In", "2d", 0.5, 0, 0.5], ["F", "4e", 0.1575, 0.1891, 0.4509], ["F", "4e", 0.2638, 0.7105, 0.4482], ["F", "4e", 0.3458, 0.0276, 0.2412]], "relaxed_in": "r²SCAN", "before_relaxation": {"source": "a calculated one from the Alexandria database", "space_group": "P2_1/c", "cell": {"a": 5.971, "b": 6.138, "c": 9.914, "beta": 126.53}, "sites": [["Ag", "4e", 0.2346, 0.0558, 0.7499], ["Cu", "2a", 0, 0, 0], ["In", "2d", 0.5, 0, 0.5], ["F", "4e", 0.1572, 0.1842, 0.451], ["F", "4e", 0.271, 0.709, 0.4502], ["F", "4e", 0.34, 0.0289, 0.2394]]}}, "notes_on_the_results": {"notes": ["A second start reached a lower form with another magnetic state, so the kind of order isn't decided.", "Through its 8 F, Ag shares faces with 1 Cu and 1 In, edges with 4 Ag, 2 Cu and 2 In, and corners with 6 Ag, 1 Cu and 1 In. Through its 6 F, Cu shares faces with 2 Ag, edges with 4 Ag, and corners with 2 Ag and 6 In. Through its 6 F, In shares faces with 2 Ag, edges with 4 Ag, and corners with 2 Ag and 6 Cu.", "Started from a learned potential's guess instead, DFT relaxes the crystal into another form, with space group P2_1/c and 13.83 Å³ per atom, which is 4 meV per atom lower. That form has no moments.", "Neighbours in that form: Ag has 8 F at 2.45 to 2.80 Å and 1 Cu at 2.83 Å [1 more F at 3.33 Å]. Cu has 6 F (2 at 1.88, 2 at 2.51 and 2 at 2.62 Å, the nearest two 180° apart) and 2 Ag at 2.83 Å. In has 6 F (2 at 2.06, 2 at 2.07 and 2 at 2.12 Å) [InF₆ octahedron]. F1 has 1 In at 2.07 Å, 3 Ag (1 at 2.45, 1 at 2.56 and 1 at 2.62 Å) and 1 Cu at 2.62 Å. F2 has 1 In at 2.06 Å, 3 Ag (1 at 2.46, 1 at 2.72 and 1 at 2.73 Å) and 1 Cu at 2.51 Å. F3 has 1 Cu at 1.88 Å, 1 In at 2.12 Å (Cu–F–In 132°) and 2 Ag at 2.57 and 2.80 Å. The shortest Ag–In distance is 3.32 Å, Ag–Ag 3.64 Å and Cu–In 3.65 Å.", "The other values and the later notes are of the crystal, and not of that form.", "The magnetic order is undecided, since the lowest states are too close to rank with confidence.", "It has no gap, as the valence and conduction bands overlap, by at least 0.63 eV."]}, "run_times": {"relaxation_and_ground_state": ["The learned potential PET-MAD, first guess at the structure, which DFT may not use (20 atoms): 18 s on 4 vCPUs (AMD EPYC).", "r²SCAN single point, 4 runs (20 atoms): from 11 s (48 k-points, light settings) to 23 s (36 k-points, spin-polarised) on 4 vCPUs (AMD EPYC), summing to 70 s.", "r²SCAN single point, 16 runs: from 8 s (20 atoms, 72 k-points, spin-polarised, light settings) to 51 s (40 atoms, 160 k-points, spin-polarised) on 16 vCPUs (AMD EPYC), summing to 4.7 min.", "r²SCAN relaxation, 3 runs (20 atoms): from 12 s (72 k-points, 6 steps) to 41 s (150 k-points, spin-polarised, 7 steps) on 16 vCPUs (AMD EPYC), summing to 66 s.", "r²SCAN single point with band energies, 2 runs (20 atoms, 320 k-points, spin-polarised): 39 s (bands at 22 k-points) and 61 s (bands at 251 k-points) on 16 vCPUs (AMD EPYC).", "Together these used 2.1 vCPU-hours."]}}